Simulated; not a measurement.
{"material": "amorphous Y₀.₉Al₀.₁O₁.₅ on 4H-SiC", "family": "amorphous insulators on GaN and silicon carbide", "design": {"channel": "4H-SiC", "host": "Y", "guest": "Al", "share": 0.1, "nitrogen": 0}, "what": "band alignment of amorphous Y₀.₉Al₀.₁O₁.₅ on 4H-SiC(0001)", "method": "The line-up is the mean of 10 stacks in r²SCAN, and the insulator's edges are the median of 6 vibrating cells in dielectric-dependent PBE0. All were quenched with the learned potential PET-MAD. The channel's edges are HSE06's, with spin–orbit coupling. The code is our DFT code, but for the channel's lattice and spin–orbit shift and the permittivity, which are VASP's. The interfaces are abrupt, with no interlayer. A stack has a gap if r²SCAN gives it over 0.3 eV at its one k-point. The others are averaged in, and the barriers are unsound if they are the majority. The optical permittivity is from r²SCAN in VASP.", "check_against_measurements": {"summary": "Barriers for holes were compared with 18 photoemission values from three groups, mostly of simple oxides on GaN. A change of insulator within one group's values was 0.63 eV off, against 1.03 eV for predicting no change, but among the metal oxides alone it was hardly better than predicting no change. Barriers for electrons failed the same check (1.6 eV off, no better than no change), and oxynitrides, the interface's own dipole and the other properties are unchecked.", "properties": {"barrier for holes": {"bar": "missed, with an error in a change of 0.63 eV, where 0.5 was allowed and predicting no change gives 1.03", "least_change_taken_as_resolved": "0.65 eV"}}, "failed": {"barrier for electrons": "an error in a change of 1.63 eV, against a bar of 0.50 and 1.60 for predicting no change"}}, "known_limit": "Against 12 measured cases on GaN and SiC, ten of this method's conduction edges were within about 0.8 eV, as often high as low. MgO's was about 3 eV too low, and that of an oxide of Al and Ti 1.5 eV too high. So a change in the barrier for electrons between insulators was no better than predicting none.", "caveats": ["By our own rule, a cell is partly crystallised if its cations' strongest Bragg peak is over half a perfect crystal's. Glassy ones have 0.15 to 0.4 of it, and some lie between.", "The hybrid's gaps of these glasses can miss those of real films by about 2 eV either way. Silica's is 9.9 eV against a measured 8.9 (Afanas'ev and Stesmans, 2000), and MgO's barriers on GaN are 2.3 eV for holes and 0.1 for electrons, against a measured 1.2 and 2.8 (Supardan and colleagues, 2019)."], "percent_of_stacks_with_a_gap": 100.0, "channel_gap_ev": 3.137, "values": {"electron_barrier_ev": 0.306, "hole_barrier_ev": 2.401, "insulator_gap_ev": 5.843, "density_g_cm3": 4.79, "optical_permittivity": 3.676}, "standard_errors_of_sampling": {"electron_barrier_ev": 0.143, "hole_barrier_ev": 0.091, "insulator_gap_ev": 0.128, "density_g_cm3": 0.037, "optical_permittivity": 0.026}, "partly_crystallised_but_counted_with_the_rest": {"stacks": "1 of 10", "cells_of_the_glass": "1 of 6"}, "definitions": "The barrier for holes is the channel's valence edge less the insulator's, and that for electrons is the insulator's conduction edge less the channel's. By our own rule, the glass's valence edge passes over one filled level for every 20 anions, which in oxides usually puts it 0.2 to 0.7 eV under the highest, and with nitrogen can put it further. Its conduction edge passes over up to as many empty levels that are spread over fewer than ten atoms.", "run_times": ["r²SCAN and HSE06 on the channel's crystal in our DFT code (8 atoms): 8 s on 16 vCPUs (Intel Xeon).", "melt, quench and vibrations of the glass with PET-MAD, 6 runs (100 atoms): 1,407 to 1,757 s each on 4 vCPUs (AMD EPYC).", "r²SCAN relaxation of the glass in our DFT code, 6 runs (100 atoms): 154 to 314 s each on 16 vCPUs (AMD EPYC).", "levels of the glass in our DFT code, once with HSE06 and twice with dielectric-dependent PBE0, 6 runs (100 atoms): 286 to 358 s each on 16 vCPUs (AMD EPYC, Intel Xeon).", "melt and quench of the insulator on the channel with PET-MAD, 10 runs (275 atoms): 812 to 1,615 s each on 16 vCPUs (AMD EPYC, Intel Xeon).", "r²SCAN relaxation of the stack in our DFT code, 10 runs (371 atoms): 208 to 625 s each on 16 vCPUs (AMD EPYC, Intel Xeon)."]}